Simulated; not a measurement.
{"formula": "Fr2AmF8", "space_group": "I4/mmm", "property": "relaxed structure and formation energy", "method": {"name": "r²SCAN", "program": "dft", "known_error": "On compounds of Pa to Cm in our tests, with or without rVV10, it missed over 50 measured formation enthalpies by 0.07 to 0.08 eV per atom and 147 volumes by 2.2% on average."}, "notes": ["DFT took every step of the relaxation. No distortion of lower symmetry was looked for, except any that an order of spins or orbitals brings, so the crystal may be unstable against one.", "The values with spin–orbit coupling rest on a further run, with no atom moved and the spins started along c. All the others leave it out. With Pa to Cm we haven't tested the coupling's effect on the formation energy against measurement, and it can differ much between functionals and between programs.", "The hull is built from a list of measured and predicted phases of these elements, in the same method. Most of those were relaxed by a learned potential and then loosely by DFT, which in a few left the potential's cell as it was.", "The density takes Am's mass number as 243.", "Our list of phases has no other structure of this formula, so none was compared.", "Nearly all the compounds of Am and Fr from which the hull is built are copies of like elements' compounds, so a missing competing phase is likelier than usual.", "A partly filled 5f shell has several states in r²SCAN, and a calculation can end in one that is up to 0.1 eV per atom above the lowest, with another gap and another ranking of the magnetic orders. In our tests against measurement, r²SCAN bound trivalent americium too weakly, by about 0.8 eV for each Am atom, and tetravalent by 0.4. So it can make americium divalent where it really isn't.", "The moments on americium are the spins alone, without the orbital moment. In trivalent americium, the usual kind, the orbital moment cancels the spin, so americium may really have no moment.", "Francium and americium have no stable isotopes, so this crystal is radioactive.", "r²SCAN can choose the wrong magnetic order, or give one to a crystal that really has none."], "caution": "Some of these results are doubtful; see the notes after them.", "structure": {"cell": {"a": 7.215, "c": 11.19}, "sites": [["Fr", "4d", 0, 0.5, 0.25], ["Am", "2a", 0, 0, 0], ["F", "16m", 0.1693, 0.1693, 0.1091]], "relaxed_in": "r²SCAN", "before_relaxation": {"source": "a guess, made by putting other elements into another crystal's structure, with its cell estimated from like compounds, by learned potentials and a fit to DFT's volumes", "space_group": "I4/mmm", "cell": {"a": 7.179, "c": 11.695}, "sites": [["Fr", "4d", 0, 0.5, 0.25], ["Am", "2a", 0, 0, 0], ["F", "16m", 0.1726, 0.1726, 0.1064]]}}, "values": {"formation_energy_eV_per_atom": -2.802, "energy_above_hull_meV_per_atom": 28, "band_gap_eV": 1.28, "gap_is_direct": false, "least_direct_gap_eV": 1.31, "density_g_per_cm3": 4.8, "volume_Å3_per_atom": 26.48, "magnetic_order": "ferromagnetic", "kind_of_order_is_decided_in_this_method": false, "net_moment_μB_per_formula_unit": 3.0, "formation_energy_with_spin_orbit_eV_per_atom": -2.875, "band_gap_with_spin_orbit_eV": 1.22, "dimensions_of_bonding": 3, "is_polar": false, "nearest_neighbours_Å": {"Am–F": 2.11, "Fr–F": 3.11}, "neighbours": {"Fr": "8 F at 3.11 Å", "Am": "8 F at 2.11 Å [AmF₈ cube]", "F": "1 Am at 2.11 Å and 2 Fr at 3.11 Å"}, "lowest_mixture_of_other_formulas": [{"formula": "FrAmF6", "space_group": "R-3", "share_of_atoms": 0.727, "formation_energy_eV_per_atom": -3.144, "structure_is_by_analogy": true}, {"formula": "FrF2", "space_group": "I4/mmm", "share_of_atoms": 0.273, "formation_energy_eV_per_atom": -1.992, "structure_is_by_analogy": true}], "energy_above_that_mixture_meV_per_atom": 28}, "notes_on_the_results": {"notes": ["The formation energy is relative to bcc Fr (a calculated form, as the solid has never been made), distorted double hcp Am (antiferromagnetic in r²SCAN, unlike the real metal) and F₂ molecules.", "The relaxed crystal is itself among the listed phases, one built by analogy with a form of Na₂UF₈.", "The magnetic order is undecided, since the lowest states are too close to rank with confidence. The spins lie 7.2 Å or more apart and hardly couple, so they would be paramagnetic at all but the lowest temperatures.", "The gap depends on the order: in r²SCAN and on the same k-points, another state, with opposed spins and no net moment, has a gap that is 0.10 eV wider.", "The band gap is indirect, from the zone-boundary point k = (0.5, 0.5, 0) to the zone-boundary point k = (0, 0, 1). Both edges of the gap belong to the majority spin. The least direct gap within one spin lies at the zone-boundary point k = (0.5, 0.5, 0). r²SCAN puts the filled 5f levels of americium too high and the empty ones too low, so the real gap may be much wider than r²SCAN's, as it was by 1.5 to 2 eV in our tests of three dioxides. Here k is in the reciprocal axes of the conventional cell."]}, "run_times": {"relaxation_and_ground_state": ["r²SCAN single point, 9 runs (spin-polarised): from 22 s (11 atoms, 3×3×3 k-mesh, light settings) to 56 s (11 atoms, 128 k-points) on 4 vCPUs (Intel Xeon), summing to 6.0 min.", "r²SCAN single point, 5 runs (spin-polarised): from 18 s to 30 s (both of those: 22 atoms, 16 k-points, light settings) on 16 vCPUs, summing to 2.2 min.", "r²SCAN relaxation (11 atoms, 32 k-points, spin-polarised, 7 steps): 2.3 min on 4 vCPUs (Intel Xeon).", "r²SCAN single point with band energies, 2 runs (11 atoms, 128 k-points, spin-polarised): 18 s (bands at 42 k-points) and 23 s (bands at 18 k-points) on 16 vCPUs.", "r²SCAN single point with band energies, 2 runs (11 atoms, spin-polarised): 37 s (3×3×3 k-mesh, bands at 10 k-points) and 76 s (128 k-points, bands at 12 k-points) on 4 vCPUs (Intel Xeon).", "r²SCAN+SOC single point with band energies (11 atoms, 3×3×3 k-mesh, bands at 10 k-points): 24 s on 16 vCPUs (AMD EPYC).", "Together these used 94 vCPU-minutes."]}}